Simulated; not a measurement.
{"series": "SiH3N(CH3)2* → SiH2N(CH3)2* + H* on CsCl-type RuSi(110)", "what_changes": "the layer that covers the face", "about": "These values are gathered from the members' own records, and the series may have further members that aren't given here. A pair of members is compared in the methods that have both. The methods disagree on it if two put it in opposite orders, each by more than any stated margin, and it's otherwise too close to tell if one is within that margin. Signs are counted likewise. A percentage is null where the mean size is within the margin. Agreement between methods doesn't show that they're right.", "quantities": [{"quantity": "the top above the free molecule, in eV", "methods_and_checks": ["Plane-wave PAW DFT. rev-vdW-DF2 made the structures and vibrations, from starts that learned potentials proposed, and r²SCAN+rVV10, optB88-vdW and RPBE are single points on those structures. optB88-vdW is close kin to rev-vdW-DF2, so their agreement shows little. RPBE has no dispersion, so it binds large fragments too weakly, to the slab and to each other. A star marks what is adsorbed. Energies are electronic, with no zero-point energy unless they say so. PET-MAD ran with D3 dispersion. A covered cell keeps its whole layer, and no barrier to getting through that is counted. Against 15 barriers of small molecules on Ru, Rh, Ir and NiAl, derived from measurements (three are those of functionals that match molecular beams, one of them RPBE), the mean absolute error was 0.41 eV (46% of the mean size) in rev-vdW-DF2, 0.50 (55%) in r²SCAN+rVV10, 0.35 (39%) in optB88-vdW and 0.16 (18%) in RPBE. On average rev-vdW-DF2 put the 7 from the gas 0.56 eV (77%) too low, the 5 splittings on the surface 0.29 eV (31%) too low and the 3 recombinations 0.28 eV (22%) too high. In rev-vdW-DF2, 29 differences between them of over 0.2 eV (0.87 on average) were 58% off, and 86% had the right sign. So rev-vdW-DF2 missed our pass mark (0.2 eV and 25%, with differences under 50% off and 85% right in sign). RPBE met it. Trends between faces are barely tested. No measured case had a halogen, a precursor or a large ligand, or was on Mo or a silicide. That check is of clean faces. Among spectators only two values were checked, water's binding among O on Ru and CO's barrier to burning among O on Rh (with 0.44 of a layer, against the measured 0.5), and the mean absolute error was 0.18 eV (20% of the mean size) in rev-vdW-DF2, 0.33 (37%) in r²SCAN+rVV10, 0.18 (21%) in optB88-vdW and 0.27 (30%) in RPBE. These are too few for a pass."], "members": [{"member": "none", "rev-vdW-DF2": -1.97, "r²SCAN+rVV10": -2.15, "optB88-vdW": -1.83, "RPBE": -0.73}, {"member": "tmm*, 2 in the cell, or 2.1 a nm² (tmm is trimethylenemethane, C4H6)", "note": "Its own record lists doubts.", "rev-vdW-DF2": -1.51, "r²SCAN+rVV10": -1.62, "optB88-vdW": -1.42, "RPBE": -0.26}, {"member": "PF3*, 3 in the cell, or 3.1 a nm²", "note": "Its own record lists doubts.", "rev-vdW-DF2": -1.3, "r²SCAN+rVV10": -1.44, "optB88-vdW": -1.21, "RPBE": 0.02}, {"member": "N(CH3)2*, 4 in the cell, or 4.1 a nm²", "note": "The Si–H distance is already 1.96 Å in the minimum before this saddle, which is past what counts as a bond. Its own record lists doubts. ", "rev-vdW-DF2": -0.81, "r²SCAN+rVV10": -0.88, "optB88-vdW": -0.93, "RPBE": 0.76}, {"member": "CO*, 6 in the cell, or 6.2 a nm²", "note": "Its own record lists doubts.", "rev-vdW-DF2": -0.85, "r²SCAN+rVV10": -1.07, "optB88-vdW": -0.77, "RPBE": 0.98}, {"member": "Cl*, 7 in the cell, or 7.2 a nm²", "note": "Its own record lists doubts. ", "rev-vdW-DF2": -0.74, "r²SCAN+rVV10": -0.86, "optB88-vdW": -0.58, "RPBE": 0.85}, {"member": "F*, 12 in the cell, or 12.3 a nm²", "note": "Its own record lists doubts. ", "r²SCAN+rVV10": -1.01, "optB88-vdW": -0.91, "RPBE": 0.43}, {"member": "Si*, 14 in the cell, or 14.4 a nm²", "note": "Its own record lists doubts.", "rev-vdW-DF2": 0.16, "r²SCAN+rVV10": 0.17, "optB88-vdW": 0.13, "RPBE": 1.02}]}]}